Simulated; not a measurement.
{"series": "Water molecules in amorphous In–Ga oxide (In:Ga = 3:1)", "what_changes": "the site", "about": "These values are gathered from the members' own records, and the series may have further members that aren't given here. A pair of members is compared in the methods that have both. The methods disagree on it if two put it in opposite orders, each by more than any stated margin, and it's otherwise too close to tell if one is within that margin. Signs are counted likewise. A percentage is null where the mean size is within the margin. Agreement between methods doesn't show that they're right.", "quantities": [{"quantity": "the formation energy at charge 0, as two hydroxyls, in eV", "methods_and_checks": ["Plane-wave PAW DFT in our DFT code, in periodic amorphous cells of about 72 metal atoms that a learned potential quenched and r²SCAN relaxed. r²SCAN found the structures, and the hybrids are single points there. DD-PBE0 has 1/ε∞ of exact exchange, and HISS is a double range-separated hybrid. Each site is an O that was chosen beside its cell's widest void. \"HSE06, relaxed\" is no single point, but has each structure converged again in HSE06. At each charge DFT relaxed starting structures about the site. Where a first round of those gave a form of the wanted sort, with an even number of electrons, a learned potential proposed more. The lowest form of that sort was taken, which needn't be the lowest in the cell. Where hops were searched, it then settled, step by step, into any lower minimum that it reaches with its charge kept, either over less than 0.2 eV or, if that minimum is no hop away, by a way no higher than its lowest hop. The film wasn't annealed about it. Only the neutral molecule was searched, whole or split into two hydroxyls. For those, each H in turn was also tried on every O within 6 Å of the chosen one, so they needn't be neighbours. The first starts lay within about 3.5 Å of the chosen O, and were followed wherever they relaxed to. No dispersion correction was added, which would lower a molecule's energy in the film. Its turning and rattling are treated as harmonic vibrations, which is crude in a wide void. A formation energy counts from the free molecule at rest. A site that has no such form, as one that traps nothing, has no value. At 30 sites of ten such defects in three compositions, r²SCAN's search was repeated with up to twice the starts and other random shakes. Of their 55 forms, 51 kept their energy within 0.05 eV. The other four differed by 0.3 to 0.5 eV (20 to 35% of r²SCAN's mean gap), two each way, so a search can miss a lower form. In cells four times as large, relaxed again in r²SCAN at the lower cutoff and with no new search, 55 formation energies moved by 0.13 eV, and 39 levels by 0.12 (root mean squares; both about 9% of that gap). Those of charged added O, of two holes and of two trapped electrons moved by up to 0.5. At the same structures, 16 r²SCAN levels differed in VASP by 0.04 eV, and 47 formation energies by 0.08 (root mean squares; 3 and 6% of that gap). No energy or level of this defect in an amorphous film was compared with a measurement, so those and their trends with composition are unchecked. In crystals, the enthalpies of making Zn(OH)₂, GaOOH and In(OH)₃ from their metals' oxides and water vapour were compared with measured ones, at 298 K and with r²SCAN's harmonic modes. HSE06's were 20% off (0.14 eV for each H₂O; a root mean square), within our bar of 0.2 eV, DD-PBE0's 19%, HISS's 18% and r²SCAN's 6%. HSE06's changes between metals were off by 97% of the measured changes (0.2 eV), which misses our bar of 50%, mostly as it binds GaOOH's water too weakly. The other hybrids' were about as far off, and r²SCAN's by 25%."], "members": [{"member": "cell 1, site 112", "note": "Its defect led to a lower form of the cell.", "r²SCAN": -1.14, "HSE06": -0.87, "DD-PBE0": -0.9, "HISS": -1.16, "HSE06, relaxed": -0.84}, {"member": "cell 2, site 149", "note": "Its defect led to a lower form of the cell.", "r²SCAN": -1.99, "HSE06": -1.44, "DD-PBE0": -1.47, "HISS": -1.42, "HSE06, relaxed": -1.47}, {"member": "cell 3, site 104", "r²SCAN": -0.72, "HSE06": -0.41, "DD-PBE0": -0.43, "HISS": -0.49, "HSE06, relaxed": -0.42}, {"member": "cell 4, site 83", "r²SCAN": -0.88, "HSE06": -0.54, "DD-PBE0": -0.56, "HISS": -0.65, "HSE06, relaxed": -0.55}, {"member": "cell 5, site 119", "r²SCAN": -1.19, "HSE06": -0.86, "DD-PBE0": -0.88, "HISS": -0.98, "HSE06, relaxed": -0.84}, {"member": "cell 6, site 107", "r²SCAN": -1.27, "HSE06": -1.02, "DD-PBE0": -1.05, "HISS": -1.31, "HSE06, relaxed": -1.03}, {"member": "cell 7, site 178", "r²SCAN": -0.88, "HSE06": -0.86, "DD-PBE0": -0.91, "HISS": -1.5, "HSE06, relaxed": -0.89}, {"member": "cell 8, site 117", "r²SCAN": -1.15, "HSE06": -0.89, "DD-PBE0": -0.92, "HISS": -1.16, "HSE06, relaxed": -0.89}], "agreement": {"margin": 0.05, "all methods": {"on_each_member's_sign": {"agree": 8, "disagree": 0}, "on_each_pair's_order": {"agree": 19, "disagree": 5, "too_close_to_tell": 4}}, "HSE06 against r²SCAN": {"on_each_member's_sign": {"agree": 8, "disagree": 0}, "on_each_pair's_order": {"agree": 21, "disagree": 0, "too_close_to_tell": 7}, "mean_difference": 0.291, "mean_absolute_difference_as_percent_of_the_mean_size": 25.3, "mean_absolute_difference_in_changes_between_members_as_percent_of_their_mean_size": 37.4}, "DD-PBE0 against r²SCAN": {"on_each_member's_sign": {"agree": 8, "disagree": 0}, "on_each_pair's_order": {"agree": 21, "disagree": 0, "too_close_to_tell": 7}, "mean_difference": 0.262, "mean_absolute_difference_as_percent_of_the_mean_size": 23.4, "mean_absolute_difference_in_changes_between_members_as_percent_of_their_mean_size": 39.4}, "HISS against r²SCAN": {"on_each_member's_sign": {"agree": 8, "disagree": 0}, "on_each_pair's_order": {"agree": 19, "disagree": 5, "too_close_to_tell": 4}, "mean_difference": 0.0687, "mean_absolute_difference_as_percent_of_the_mean_size": 20.9, "mean_absolute_difference_in_changes_between_members_as_percent_of_their_mean_size": 90.4}, "HSE06, relaxed against r²SCAN": {"on_each_member's_sign": {"agree": 8, "disagree": 0}, "on_each_pair's_order": {"agree": 21, "disagree": 0, "too_close_to_tell": 7}, "mean_difference": 0.286, "mean_absolute_difference_as_percent_of_the_mean_size": 25.1, "mean_absolute_difference_in_changes_between_members_as_percent_of_their_mean_size": 37.9}}}, {"quantity": "the formation energy at charge 0, as a whole molecule, in eV", "methods_and_checks": ["Plane-wave PAW DFT in our DFT code, in periodic amorphous cells of about 72 metal atoms that a learned potential quenched and r²SCAN relaxed. r²SCAN found the structures, and the hybrids are single points there. DD-PBE0 has 1/ε∞ of exact exchange, and HISS is a double range-separated hybrid. Each site is an O that was chosen beside its cell's widest void. \"HSE06, relaxed\" is no single point, but has each structure converged again in HSE06. At each charge DFT relaxed starting structures about the site. Where a first round of those gave a form of the wanted sort, with an even number of electrons, a learned potential proposed more. The lowest form of that sort was taken, which needn't be the lowest in the cell. Where hops were searched, it then settled, step by step, into any lower minimum that it reaches with its charge kept, either over less than 0.2 eV or, if that minimum is no hop away, by a way no higher than its lowest hop. The film wasn't annealed about it. Only the neutral molecule was searched, whole or split into two hydroxyls. For those, each H in turn was also tried on every O within 6 Å of the chosen one, so they needn't be neighbours. The first starts lay within about 3.5 Å of the chosen O, and were followed wherever they relaxed to. No dispersion correction was added, which would lower a molecule's energy in the film. Its turning and rattling are treated as harmonic vibrations, which is crude in a wide void. A formation energy counts from the free molecule at rest. A site that has no such form, as one that traps nothing, has no value. At 30 sites of ten such defects in three compositions, r²SCAN's search was repeated with up to twice the starts and other random shakes. Of their 55 forms, 51 kept their energy within 0.05 eV. The other four differed by 0.3 to 0.5 eV (20 to 35% of r²SCAN's mean gap), two each way, so a search can miss a lower form. In cells four times as large, relaxed again in r²SCAN at the lower cutoff and with no new search, 55 formation energies moved by 0.13 eV, and 39 levels by 0.12 (root mean squares; both about 9% of that gap). Those of charged added O, of two holes and of two trapped electrons moved by up to 0.5. At the same structures, 16 r²SCAN levels differed in VASP by 0.04 eV, and 47 formation energies by 0.08 (root mean squares; 3 and 6% of that gap). No energy or level of this defect in an amorphous film was compared with a measurement, so those and their trends with composition are unchecked. In crystals, the enthalpies of making Zn(OH)₂, GaOOH and In(OH)₃ from their metals' oxides and water vapour were compared with measured ones, at 298 K and with r²SCAN's harmonic modes. HSE06's were 20% off (0.14 eV for each H₂O; a root mean square), within our bar of 0.2 eV, DD-PBE0's 19%, HISS's 18% and r²SCAN's 6%. HSE06's changes between metals were off by 97% of the measured changes (0.2 eV), which misses our bar of 50%, mostly as it binds GaOOH's water too weakly. The other hybrids' were about as far off, and r²SCAN's by 25%."], "members": [{"member": "cell 1, site 112", "note": "Its defect led to a lower form of the cell.", "r²SCAN": -0.57, "HSE06": -0.29, "DD-PBE0": -0.32, "HISS": -0.53, "HSE06, relaxed": -0.29}, {"member": "cell 2, site 149", "note": "Its defect led to a lower form of the cell.", "r²SCAN": -0.61, "HSE06": -0.23, "DD-PBE0": -0.26, "HISS": -0.34, "HSE06, relaxed": -0.25}, {"member": "cell 3, site 104", "r²SCAN": -0.54, "HSE06": -0.24, "DD-PBE0": -0.26, "HISS": -0.34, "HSE06, relaxed": -0.24}, {"member": "cell 4, site 83", "r²SCAN": -0.51, "HSE06": -0.16, "DD-PBE0": -0.18, "HISS": -0.28, "HSE06, relaxed": -0.15}, {"member": "cell 5, site 119", "r²SCAN": -1.1, "HSE06": -0.76, "DD-PBE0": -0.78, "HISS": -0.87, "HSE06, relaxed": -0.75}, {"member": "cell 6, site 107", "r²SCAN": -0.3, "HSE06": -0.01, "DD-PBE0": -0.03, "HISS": -0.16, "HSE06, relaxed": -0.01}, {"member": "cell 7, site 178", "r²SCAN": -0.36, "HSE06": -0.04, "DD-PBE0": -0.06, "HISS": -0.17, "HSE06, relaxed": -0.04}, {"member": "cell 8, site 117", "r²SCAN": -0.37, "HSE06": -0.03, "DD-PBE0": -0.05, "HISS": -0.13, "HSE06, relaxed": -0.03}], "agreement": {"margin": 0.05, "all methods": {"on_each_member's_sign": {"agree": 5, "disagree": 0, "too_close_to_tell": 3}, "on_each_pair's_order": {"agree": 21, "disagree": 0, "too_close_to_tell": 7}}, "HSE06 against r²SCAN": {"on_each_member's_sign": {"agree": 5, "disagree": 0, "too_close_to_tell": 3}, "on_each_pair's_order": {"agree": 21, "disagree": 0, "too_close_to_tell": 7}, "mean_difference": 0.325, "mean_absolute_difference_as_percent_of_the_mean_size": 59.6, "mean_absolute_difference_in_changes_between_members_as_percent_of_their_mean_size": 15.2}, "DD-PBE0 against r²SCAN": {"on_each_member's_sign": {"agree": 6, "disagree": 0, "too_close_to_tell": 2}, "on_each_pair's_order": {"agree": 21, "disagree": 0, "too_close_to_tell": 7}, "mean_difference": 0.302, "mean_absolute_difference_as_percent_of_the_mean_size": 55.5, "mean_absolute_difference_in_changes_between_members_as_percent_of_their_mean_size": 15.2}, "HISS against r²SCAN": {"on_each_member's_sign": {"agree": 8, "disagree": 0}, "on_each_pair's_order": {"agree": 21, "disagree": 0, "too_close_to_tell": 7}, "mean_difference": 0.193, "mean_absolute_difference_as_percent_of_the_mean_size": 35.3, "mean_absolute_difference_in_changes_between_members_as_percent_of_their_mean_size": 30.2}, "HSE06, relaxed against r²SCAN": {"on_each_member's_sign": {"agree": 5, "disagree": 0, "too_close_to_tell": 3}, "on_each_pair's_order": {"agree": 21, "disagree": 0, "too_close_to_tell": 7}, "mean_difference": 0.325, "mean_absolute_difference_as_percent_of_the_mean_size": 59.6, "mean_absolute_difference_in_changes_between_members_as_percent_of_their_mean_size": 14.4}}}, {"quantity": "the energy of the lowest two hydroxyls over the lowest whole molecule's, in eV", "methods_and_checks": ["Plane-wave PAW DFT in our DFT code, in periodic amorphous cells of about 72 metal atoms that a learned potential quenched and r²SCAN relaxed. r²SCAN found the structures, and the hybrids are single points there. DD-PBE0 has 1/ε∞ of exact exchange, and HISS is a double range-separated hybrid. Each site is an O that was chosen beside its cell's widest void. \"HSE06, relaxed\" is no single point, but has each structure converged again in HSE06. At each charge DFT relaxed starting structures about the site. Where a first round of those gave a form of the wanted sort, with an even number of electrons, a learned potential proposed more. The lowest form of that sort was taken, which needn't be the lowest in the cell. Where hops were searched, it then settled, step by step, into any lower minimum that it reaches with its charge kept, either over less than 0.2 eV or, if that minimum is no hop away, by a way no higher than its lowest hop. The film wasn't annealed about it. Only the neutral molecule was searched, whole or split into two hydroxyls. For those, each H in turn was also tried on every O within 6 Å of the chosen one, so they needn't be neighbours. The first starts lay within about 3.5 Å of the chosen O, and were followed wherever they relaxed to. No dispersion correction was added, which would lower a molecule's energy in the film. Its turning and rattling are treated as harmonic vibrations, which is crude in a wide void. A formation energy counts from the free molecule at rest. A site that has no such form, as one that traps nothing, has no value. At 30 sites of ten such defects in three compositions, r²SCAN's search was repeated with up to twice the starts and other random shakes. Of their 55 forms, 51 kept their energy within 0.05 eV. The other four differed by 0.3 to 0.5 eV (20 to 35% of r²SCAN's mean gap), two each way, so a search can miss a lower form. In cells four times as large, relaxed again in r²SCAN at the lower cutoff and with no new search, 55 formation energies moved by 0.13 eV, and 39 levels by 0.12 (root mean squares; both about 9% of that gap). Those of charged added O, of two holes and of two trapped electrons moved by up to 0.5. At the same structures, 16 r²SCAN levels differed in VASP by 0.04 eV, and 47 formation energies by 0.08 (root mean squares; 3 and 6% of that gap). No energy or level of this defect in an amorphous film was compared with a measurement, so those and their trends with composition are unchecked. In crystals, the enthalpies of making Zn(OH)₂, GaOOH and In(OH)₃ from their metals' oxides and water vapour were compared with measured ones, at 298 K and with r²SCAN's harmonic modes. HSE06's were 20% off (0.14 eV for each H₂O; a root mean square), within our bar of 0.2 eV, DD-PBE0's 19%, HISS's 18% and r²SCAN's 6%. HSE06's changes between metals were off by 97% of the measured changes (0.2 eV), which misses our bar of 50%, mostly as it binds GaOOH's water too weakly. The other hybrids' were about as far off, and r²SCAN's by 25%."], "members": [{"member": "cell 1, site 112", "note": "Its defect led to a lower form of the cell.", "r²SCAN": -0.58, "HSE06": -0.58, "DD-PBE0": -0.58, "HISS": -0.63, "HSE06, relaxed": -0.55}, {"member": "cell 2, site 149", "note": "Its defect led to a lower form of the cell.", "r²SCAN": -1.38, "HSE06": -1.21, "DD-PBE0": -1.21, "HISS": -1.08, "HSE06, relaxed": -1.22}, {"member": "cell 3, site 104", "r²SCAN": -0.18, "HSE06": -0.17, "DD-PBE0": -0.17, "HISS": -0.15, "HSE06, relaxed": -0.17}, {"member": "cell 4, site 83", "r²SCAN": -0.38, "HSE06": -0.38, "DD-PBE0": -0.38, "HISS": -0.37, "HSE06, relaxed": -0.41}, {"member": "cell 5, site 119", "r²SCAN": -0.09, "HSE06": -0.1, "DD-PBE0": -0.1, "HISS": -0.11, "HSE06, relaxed": -0.09}, {"member": "cell 6, site 107", "r²SCAN": -0.97, "HSE06": -1.0, "DD-PBE0": -1.01, "HISS": -1.15, "HSE06, relaxed": -1.02}, {"member": "cell 7, site 178", "r²SCAN": -0.52, "HSE06": -0.83, "DD-PBE0": -0.85, "HISS": -1.32, "HSE06, relaxed": -0.85}, {"member": "cell 8, site 117", "r²SCAN": -0.78, "HSE06": -0.86, "DD-PBE0": -0.87, "HISS": -1.03, "HSE06, relaxed": -0.86}], "agreement": {"margin": 0.05, "all methods": {"on_each_member's_sign": {"agree": 8, "disagree": 0}, "on_each_pair's_order": {"agree": 21, "disagree": 5, "too_close_to_tell": 2}}, "HSE06 against r²SCAN": {"on_each_member's_sign": {"agree": 8, "disagree": 0}, "on_each_pair's_order": {"agree": 26, "disagree": 1, "too_close_to_tell": 1}, "mean_difference": -0.0312, "mean_absolute_difference_as_percent_of_the_mean_size": 12.5, "mean_absolute_difference_in_changes_between_members_as_percent_of_their_mean_size": 27.5}, "DD-PBE0 against r²SCAN": {"on_each_member's_sign": {"agree": 8, "disagree": 0}, "on_each_pair's_order": {"agree": 26, "disagree": 1, "too_close_to_tell": 1}, "mean_difference": -0.0363, "mean_absolute_difference_as_percent_of_the_mean_size": 13.3, "mean_absolute_difference_in_changes_between_members_as_percent_of_their_mean_size": 29.0}, "HISS against r²SCAN": {"on_each_member's_sign": {"agree": 8, "disagree": 0}, "on_each_pair's_order": {"agree": 21, "disagree": 5, "too_close_to_tell": 2}, "mean_difference": -0.12, "mean_absolute_difference_as_percent_of_the_mean_size": 33.6, "mean_absolute_difference_in_changes_between_members_as_percent_of_their_mean_size": 68.1}, "HSE06, relaxed against r²SCAN": {"on_each_member's_sign": {"agree": 8, "disagree": 0}, "on_each_pair's_order": {"agree": 26, "disagree": 1, "too_close_to_tell": 1}, "mean_difference": -0.0363, "mean_absolute_difference_as_percent_of_the_mean_size": 14.1, "mean_absolute_difference_in_changes_between_members_as_percent_of_their_mean_size": 29.4}}}]}